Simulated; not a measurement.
{"property": "core-level binding energies and their shifts (XPS)", "surface": "bare α-Al₂O₃(0001)", "species": "Ta(NtBu)(NEt2)3 ((tert-butylimido)tris(diethylamido)tantalum), adsorbed whole. Its Ta is bonded to 1 O of the surface; 2 of its N are each bonded to 1 Al of the surface.", "structure_from": "r²SCAN+rVV10 in our DFT code relaxed it, after a search with a learned potential. It's the lowest structure found in which the adsorbate stays whole, and its reactions, which may lead lower, weren't searched for. In that functional it lies at -3.99 eV from the clean slab and the free adsorbate.", "series": ["Core levels after adsorption of compounds of Ta on bare α-Al₂O₃(0001), changing the ligands", "Core levels after adsorption of Ta(NtBu)(NEt2)3 on bare oxides, changing the oxide", "Core levels after adsorption of Ta(NtBu)(NEt2)3 on α-Al₂O₃(0001), changing how the surface is ended"], "slab": "The slab was cut from the bulk crystal, with 4 Al–O₃–Al layers, of which the lowest is held. Its back is bare and relaxed. Here its cell has 56 Al, 84 O, Ta, 16 C, 4 N and 39 H in all, on 1.37 nm², which makes 0.73 of the added species per nm².", "definition": "A binding energy is the energy that takes one electron out of that atom's core shell, with the other electrons relaxed and the nuclei held, as in the main line of an X-ray photoelectron spectrum (XPS). It counts from the clean face's vacuum level, with the substrate's own lines held where they are on the clean face, as spectra are aligned in practice. A measured spectrum counts from the sample's Fermi level, and so lies several eV lower, so it's the distances between the lines here, the substrate's included, that compare with one. A shift is this line less the other, so that a positive one is a higher binding energy. Its initial-state part is the change in the depth of the shell's Kohn–Sham level without a hole, and its final-state part is the rest, which is negative where the hole is better screened. Satellites, multiplets and vibrations are left out.", "method": "Plane-wave PAW DFT in VASP 6.6.1, in r²SCAN, HSE06 and PBEsol, all on that one structure, with a cutoff of 450 eV, real-space projectors, Gaussian smearing of 0.05 eV, the Γ point, and the Coulomb kernel cut off across the vacuum. The PAW files are Al_GW, O, Ta_pv, C, N_GW and H. Each energy is the difference of two self-consistent total energies, with and without the hole (ΔSCF). The hole is spherical and has no spin, and the rest of the core is frozen. The runs have no spin. The electron leaves the slab. Our own classical correction turns the thin slab, with a hole in every cell, into a thick solid with one hole. It treats the hole as a charge in a layered dielectric (after Komsa and Pasquarello, Phys. Rev. Lett. 110, 095505, 2013), whose permittivity is the slab's own answer to a field in r²SCAN. With a hole the bands' fillings are held, with few or no empty bands, so VASP's warnings of too few bands and of their order are expected. The energy is minimised until a step gains under 3 meV, or for at most 16 steps (twice, if those still gain over 30), in PBEsol from the ground state's orbitals, and then in each other functional from the last one's. That aims at the state which grows out of the ground state, though where the hole pulls an empty level down, electrons can drift into it. Charges are Bader's, from critic2, and count the hole's own. They're only a rough guide to a shift, since a hole makes its atom's basin swell, and the border between two atoms of one element moves easily. So a species' gain of Bader electrons overstates what the hole draws from the slab, most of all where its atom is bonded to the surface. A bond here is a distance within about 0.4 Å of the sum of two covalent radii.", "scale": "The calculation gives only differences, so each functional is made to match one measured line of each element, which no shift depends on: Ta 4f7/2 at 21.6 eV from the Fermi level in tantalum (as given by the X-Ray Data Booklet), with HSE06 made to match r²SCAN on TaCl5 gas instead; N 1s at 405.52 eV in NH3 gas (as given by Jana and Herbert, 2023); C 1s at 290.84 eV in CH4 gas (as given by Wang and Chong, 2025); O 1s at 539.9 eV in H2O gas (as given by Ozaki et al., 2016); Al 2p3/2 at 72.7 eV from the Fermi level in aluminium (as given by Preobrajenski et al., 2021), with HSE06 made to match r²SCAN on AlCl3 gas instead. ", "known_errors": "Our lab check was on OH, water and small molecules on oxides, half of them on TiO₂. r²SCAN missed 14 measured shifts between two lines of one element in one sample by 0.30 eV on average, or 11% of their mean size (HSE06 by 0.31 eV and PBEsol by 0.29 eV), and by 1.1 at most, and had the right sign in 14 of the 14 of 0.2 eV or more. It missed 4 distances between lines of unlike elements by 0.34 eV on average, or 0.16% (HSE06 by 0.26 eV and PBEsol by 0.53 eV), and by 0.5 at most. That met our own marks. It had no case like this one, with such a species on this sort of substrate, so these values' errors may be larger. A transition metal's own line in a compound is less sure: r²SCAN missed 6 measured shifts of Ti, Cr, Fe and Co between gases by 0.45 eV on average, or 18% (HSE06 by 0.30 eV). The scale of Ta and Al is set in a metallic crystal, and carries over to other materials less well. On such scales r²SCAN's binding energies of gases were off from measurements by -0.1 to +0.1 eV for Sn, -1.2 to -0.3 eV for Ti, -1.1 to -0.3 eV for Cr, +0.3 to +0.4 eV for Fe and +0.2 to +0.9 eV for Co (at most 0.3%), and no other element was tested. A distance between such a line and another element's has that error too, and shifts between like compounds should be surer. On the molecules by which we chose the PAW files, r²SCAN's shifts differed on average from those of all-electron PySCF, whose whole core relaxes, by 0.19 eV for Ta (6%; 3 molecules; 0.07 eV in the final-state part alone), 0.04 eV for N (1%; 8 molecules; 0.02 eV in the final-state part alone), 0.05 eV for C (1%; 10 molecules; 0.03 eV in the final-state part alone), 0.03 eV for O (2%; 8 molecules; 0.05 eV in the final-state part alone) and 0.15 eV for Al (6%; 6 molecules; 0.09 eV in the final-state part alone). In tests on a few insulators and semiconductors, a line moved by 0.03 eV on average and 0.16 at most with the holes twice as far apart, at the same coverage (21 holes, in PBEsol); by 0.03 eV on average and 0.10 at most with a thicker slab (9 holes, in PBEsol); by 0.01 eV on average and 0.08 at most with a finer k-mesh (15 holes, in PBEsol); by 0.03 eV on average and 0.13 at most with a cutoff of 600 eV and exact projectors (9 holes, in r²SCAN). Between our thin slabs of one compound, the distance of the substrate's own lines from each other varies by up to about 0.4 eV (0.7 in SrTiO₃). No shift of a surface species from a free molecule was checked against measurements, and such a one also has the error of the face's vacuum level. The lines are for this coverage, and include the field of the species in the other cells. In three PBEsol tests outside metals, a quarter of the coverage moved a line by 0.14 to 0.37 eV, or 14 to 27% of the species' change to the vacuum level. A line also depends on its structure: bonds 0.02 Å shorter moved one molecule's Hf 4f by 0.22 eV.", "doubts_on_the_structure": ["It counts as whole, but has 1 Ta–N bond stretched by over 18%, and so has gone part of the way to a reaction."], "substrate": {"about": "Its own lines are of a hole on one atom near the clean slab's middle, which is only 3 Å under its outermost atoms, moved by their initial-state shifts to the mean of that element's atoms there.", "binding_energy_eV": {"Al 2p3/2": {"r²SCAN": 78.69, "HSE06": 78.57, "PBEsol": 78.47}, "O 1s": {"r²SCAN": 535.34, "HSE06": 535.24, "PBEsol": 535.46}}, "electronic_permittivity_in_the_slab's_middle_in_r²SCAN": 3.2, "change_of_the_vacuum_level_from_the_clean_face's_in_r²SCAN_eV": -0.8}, "lines": [{"line": "Ta 4f7/2", "atom": "Ta1", "which_is": "Ta in Ta(NtBu)(NEt2)3, bonded to 4 N, and to O of the surface", "atoms_like_it_with_itself": 1, "bond_lengths_ang": {"N": [1.78, 1.97, 2.3, 2.37], "surface O": [2.18]}, "height_over_the_clean_face's_outermost_heavy_atom_ang": 2.3, "binding_energy_eV": {"r²SCAN": 30.04, "HSE06": 29.96, "PBEsol": 29.62}, "shifts": [{"from": "free Ta(NtBu)(NEt2)3's Ta bonded to 4 N", "eV": {"r²SCAN": 1.2, "HSE06": 1.24, "PBEsol": 1.17}, "initial-state_part_in_r²SCAN_eV": 1.97, "final-state_part_in_r²SCAN_eV": -0.77}], "in_r²SCAN": {"bader_charge_without_and_with_the_hole_e": [2.47, 2.24], "species'_gain_of_bader_electrons_with_the_hole": 0.22, "correction_for_the_hole's_images_already_included_eV": 2.63}}, {"line": "N 1s", "atom": "N2", "which_is": "N in Ta(NtBu)(NEt2)3, bonded to 2 C and Ta, and to Al of the surface", "atoms_like_it_with_itself": 2, "bond_lengths_ang": {"C": [1.48, 1.48], "Ta": [2.37], "surface Al": [1.88]}, "height_over_the_clean_face's_outermost_heavy_atom_ang": 2.3, "binding_energy_eV": {"r²SCAN": 403.08, "HSE06": 403.17, "PBEsol": 403.27}, "shifts": [{"from": "free Ta(NtBu)(NEt2)3's N bonded to 2 C and Ta", "eV": {"HSE06": 0.32, "PBEsol": 0.28}, "initial-state_part_in_r²SCAN_eV": 0.8, "final-state_part_in_r²SCAN_eV": -0.54}], "in_r²SCAN": {"bader_charge_without_and_with_the_hole_e": [-1.45, -1.29], "species'_gain_of_bader_electrons_with_the_hole": 0.14, "range_of_the_like_atoms'_initial-state_shifts_from_this_one_eV": [0.0, 0.15], "correction_for_the_hole's_images_already_included_eV": 2.58}}, {"line": "C 1s", "atom": "C3", "which_is": "C in Ta(NtBu)(NEt2)3, bonded to 2 H, N and C", "atoms_like_it_with_itself": 4, "bond_lengths_ang": {"H": [1.09, 1.09], "N": [1.48], "C": [1.53]}, "height_over_the_clean_face's_outermost_heavy_atom_ang": 2.9, "binding_energy_eV": {"r²SCAN": 290.32, "HSE06": 290.35, "PBEsol": 290.34}, "shifts": [{"from": "free Ta(NtBu)(NEt2)3's C bonded to 2 H, N and C (the mean of 6 such atoms, at 290.82 eV in r²SCAN, which lie from 290.63 to 291.03)", "eV": {"r²SCAN": -0.5, "HSE06": -0.51, "PBEsol": -0.49}, "initial-state_part_in_r²SCAN_eV": 0.31, "final-state_part_in_r²SCAN_eV": -0.81}], "in_r²SCAN": {"bader_charge_without_and_with_the_hole_e": [0.36, -0.76], "species'_gain_of_bader_electrons_with_the_hole": 0.11, "range_of_the_like_atoms'_initial-state_shifts_from_this_one_eV": [-0.05, 0.03], "correction_for_the_hole's_images_already_included_eV": 2.6}}, {"line": "C 1s", "atom": "C4", "which_is": "C in Ta(NtBu)(NEt2)3, bonded to 2 H, N and C", "atoms_like_it_with_itself": 2, "bond_lengths_ang": {"H": [1.09, 1.1], "N": [1.48], "C": [1.53]}, "height_over_the_clean_face's_outermost_heavy_atom_ang": 3.3, "binding_energy_eV": {"r²SCAN": 290.75, "HSE06": 290.79, "PBEsol": 290.77}, "shifts": [{"from": "free Ta(NtBu)(NEt2)3's C bonded to 2 H, N and C (the mean of 6 such atoms, at 290.82 eV in r²SCAN, which lie from 290.63 to 291.03)", "eV": {"r²SCAN": -0.08, "HSE06": -0.08, "PBEsol": -0.07}, "initial-state_part_in_r²SCAN_eV": 0.81, "final-state_part_in_r²SCAN_eV": -0.89}], "in_r²SCAN": {"bader_charge_without_and_with_the_hole_e": [0.32, -0.78], "species'_gain_of_bader_electrons_with_the_hole": 0.12, "correction_for_the_hole's_images_already_included_eV": 2.65}}, {"line": "N 1s", "atom": "N5", "which_is": "N in Ta(NtBu)(NEt2)3, bonded to C and Ta", "atoms_like_it_with_itself": 1, "bond_lengths_ang": {"C": [1.45], "Ta": [1.78]}, "height_over_the_clean_face's_outermost_heavy_atom_ang": 3.2, "binding_energy_eV": {"r²SCAN": 402.25, "HSE06": 402.32, "PBEsol": 402.46}, "shifts": [{"from": "free Ta(NtBu)(NEt2)3's N bonded to C and Ta", "eV": {"r²SCAN": 0.69, "HSE06": 0.71, "PBEsol": 0.67}, "initial-state_part_in_r²SCAN_eV": 1.41, "final-state_part_in_r²SCAN_eV": -0.72}], "in_r²SCAN": {"bader_charge_without_and_with_the_hole_e": [-1.21, -1.1], "species'_gain_of_bader_electrons_with_the_hole": 0.17, "correction_for_the_hole's_images_already_included_eV": 2.62}}, {"line": "N 1s", "atom": "N6", "which_is": "N in Ta(NtBu)(NEt2)3, bonded to 2 C and Ta", "atoms_like_it_with_itself": 1, "bond_lengths_ang": {"C": [1.46, 1.48], "Ta": [1.97]}, "height_over_the_clean_face's_outermost_heavy_atom_ang": 3.8, "binding_energy_eV": {"r²SCAN": 403.21, "HSE06": 403.27, "PBEsol": 403.43}, "shifts": [{"from": "free Ta(NtBu)(NEt2)3's N bonded to 2 C and Ta", "eV": {"r²SCAN": 0.39, "HSE06": 0.41, "PBEsol": 0.44}, "initial-state_part_in_r²SCAN_eV": 1.25, "final-state_part_in_r²SCAN_eV": -0.86}], "in_r²SCAN": {"bader_charge_without_and_with_the_hole_e": [-1.19, -1.15], "species'_gain_of_bader_electrons_with_the_hole": 0.15, "correction_for_the_hole's_images_already_included_eV": 2.67}}, {"line": "C 1s", "atom": "C7", "which_is": "C in Ta(NtBu)(NEt2)3, bonded to N and 3 C", "atoms_like_it_with_itself": 1, "bond_lengths_ang": {"N": [1.45], "C": [1.54, 1.54, 1.54]}, "height_over_the_clean_face's_outermost_heavy_atom_ang": 3.7, "binding_energy_eV": {"r²SCAN": 291.5, "HSE06": 291.58, "PBEsol": 291.6}, "shifts": [{"from": "free Ta(NtBu)(NEt2)3's C bonded to N and 3 C", "eV": {"r²SCAN": 0.68, "HSE06": 0.69, "PBEsol": 0.66}, "initial-state_part_in_r²SCAN_eV": 1.45, "final-state_part_in_r²SCAN_eV": -0.77}], "in_r²SCAN": {"bader_charge_without_and_with_the_hole_e": [0.46, -0.63], "species'_gain_of_bader_electrons_with_the_hole": 0.14, "correction_for_the_hole's_images_already_included_eV": 2.68}}, {"line": "C 1s", "atom": "C8", "which_is": "C in Ta(NtBu)(NEt2)3, bonded to 3 H and C", "atoms_like_it_with_itself": 8, "bond_lengths_ang": {"H": [1.09, 1.09, 1.09], "C": [1.52]}, "height_over_the_clean_face's_outermost_heavy_atom_ang": 4.3, "binding_energy_eV": {"r²SCAN": 289.79, "HSE06": 289.8, "PBEsol": 289.8}, "shifts": [{"from": "free Ta(NtBu)(NEt2)3's C bonded to 3 H and C (the mean of 6 such atoms, at 290.05 eV in r²SCAN, which lie from 289.90 to 290.23)", "eV": {"HSE06": -0.27}, "initial-state_part_in_r²SCAN_eV": 0.51, "final-state_part_in_r²SCAN_eV": -0.77}], "in_r²SCAN": {"bader_charge_without_and_with_the_hole_e": [-0.01, -1.09], "species'_gain_of_bader_electrons_with_the_hole": 0.12, "range_of_the_like_atoms'_initial-state_shifts_from_this_one_eV": [-0.36, 0.39], "correction_for_the_hole's_images_already_included_eV": 2.71}}, {"line": "C 1s", "atom": "C9", "which_is": "C in Ta(NtBu)(NEt2)3, bonded to 3 H and C", "atoms_like_it_with_itself": 1, "bond_lengths_ang": {"H": [1.09, 1.1, 1.11], "C": [1.54]}, "height_over_the_clean_face's_outermost_heavy_atom_ang": 2.6, "binding_energy_eV": {"r²SCAN": 290.43, "HSE06": 290.47, "PBEsol": 290.43}, "shifts": [{"from": "free Ta(NtBu)(NEt2)3's C bonded to 3 H and C (the one at 289.68 eV in r²SCAN, 1.53 Å from its heavy neighbour)", "eV": {"r²SCAN": 0.75, "HSE06": 0.77, "PBEsol": 0.7}, "initial-state_part_in_r²SCAN_eV": 1.75, "final-state_part_in_r²SCAN_eV": -1.0}], "in_r²SCAN": {"bader_charge_without_and_with_the_hole_e": [-0.07, -1.15], "species'_gain_of_bader_electrons_with_the_hole": 0.13, "correction_for_the_hole's_images_already_included_eV": 2.58}}, {"line": "O 1s", "atom": "O10", "which_is": "surface O bonded to 3 Al, and to Ta of the species", "atoms_like_it_with_itself": 1, "bond_lengths_ang": {"Al": [1.81, 1.92, 2.26], "species Ta": [2.18]}, "height_over_the_clean_face's_outermost_heavy_atom_ang": 0.2, "binding_energy_eV": {"r²SCAN": 535.72, "HSE06": 535.68, "PBEsol": 535.82}, "shifts": [{"from": "the substrate's own line", "eV": {"r²SCAN": 0.38, "HSE06": 0.44, "PBEsol": 0.35}, "initial-state_part_in_r²SCAN_eV": 0.77, "final-state_part_in_r²SCAN_eV": -0.39}], "in_r²SCAN": {"bader_charge_without_and_with_the_hole_e": [-1.57, -0.93], "correction_for_the_hole's_images_already_included_eV": 2.45}}, {"line": "Al 2p3/2", "atom": "Al11", "which_is": "surface Al bonded to 3 O, and to N of the species", "atoms_like_it_with_itself": 2, "bond_lengths_ang": {"O": [1.72, 1.73, 1.74], "species N": [1.9]}, "height_over_the_clean_face's_outermost_heavy_atom_ang": 0.3, "binding_energy_eV": {"r²SCAN": 77.65, "HSE06": 77.59, "PBEsol": 77.56}, "shifts": [{"from": "the substrate's own line", "eV": {"r²SCAN": -1.04, "HSE06": -0.99, "PBEsol": -0.92}, "initial-state_part_in_r²SCAN_eV": -1.13, "final-state_part_in_r²SCAN_eV": 0.09}], "in_r²SCAN": {"bader_charge_without_and_with_the_hole_e": [2.46, 2.92], "range_of_the_like_atoms'_initial-state_shifts_from_this_one_eV": [0.0, 0.27], "correction_for_the_hole's_images_already_included_eV": 2.45}}], "agreement_of_the_functionals": {"shifts_whose_sign_they_agree_on": 10, "shifts_whose_sign_they_disagree_on": 0, "other_shifts_within_0.1_eV_of_zero_in_one_or_more": 1, "their_mean_span": "0.05 eV, or 9% of the shifts' mean size"}, "clean_face's_top_atoms'_binding_energies_in_r²SCAN_eV": ["Al bonded to 3 O, 0.0 Å deep: 79.04", "O bonded to 3 Al, 0.1 Å deep: 535.48", "Al bonded to 6 O, 1.0 Å deep: 78.19", "Al bonded to 6 O, 1.3 Å deep: 78.65"], "structure": {"about": "In Å, with z along the outward normal. The atoms with lines are numbered, and the rest of the species and the slab's nearest atoms follow.", "cell_ang": [[12.576, 0.0, 0.0], [-6.288, 10.891, 0.0], [0.0, 0.0, 24.0]], "atoms": ["Ta1 0.00 0.00 0.00", "N2 1.68 1.67 -0.02", "C3 1.17 2.95 0.51", "C4 -1.85 2.05 0.97", "N5 1.02 -1.17 0.87", "N6 -0.88 1.04 1.43", "C7 1.97 -2.13 1.41", "C8 -1.81 -2.72 1.98", "C9 2.79 -2.78 0.28", "O10 0.40 0.44 -2.10", "Al11 -1.97 -1.54 -2.02", "C 2.95 -1.50 2.42", "C 1.27 -3.28 2.15", "H 3.69 -0.86 1.94", "H 3.47 -2.29 2.95", "H 2.39 -0.90 3.14", "H 3.57 -3.43 0.66", "H 3.26 -2.01 -0.34", "H 2.08 -3.44 -0.26", "H 0.55 -3.79 1.52", "H 0.75 -2.91 3.04", "H 2.02 -4.00 2.47", "C 4.18 1.96 0.56", "C 2.88 1.17 0.67", "C 2.07 4.19 0.43", "H 4.22 2.84 1.21", "H 4.38 2.28 -0.47", "H 5.01 1.31 0.86", "H 2.63 1.04 1.73", "H 3.07 0.18 0.26", "H 0.88 2.79 1.55", "H 0.26 3.17 -0.05", "H 2.80 4.23 1.23", "H 1.43 5.07 0.53", "H 2.57 4.26 -0.53", "C -4.39 -1.60 0.33", "C -3.14 -0.72 0.35", "N -1.87 -1.34 -0.13", "C -1.72 -2.70 0.46", "H -5.24 -0.96 0.57", "H -4.36 -2.39 1.08", "H -4.57 -2.05 -0.64", "H -2.98 -0.36 1.37", "H -3.33 0.15 -0.28", "H -2.50 -3.36 0.05", "H -0.77 -3.11 0.11", "H -2.80 -2.45 2.33", "H -1.59 -3.72 2.36", "H -1.09 -2.03 2.42", "C -1.94 0.65 3.68", "C -0.69 0.98 2.88", "C -1.83 3.43 1.63", "H -1.72 0.69 4.74", "H -2.31 -0.35 3.45", "H -2.75 1.37 3.48", "H 0.08 0.22 3.07", "H -0.28 1.94 3.23", "H -1.72 2.17 -0.12", "H -2.86 1.66 1.10", "H -2.60 4.03 1.15", "H -2.06 3.38 2.69", "H -0.88 3.96 1.52", "O -3.24 -2.58 -2.54", "O -0.40 -2.09 -2.49", "O -2.19 0.10 -2.54", "Al 1.75 1.64 -1.90", "Al 0.74 -1.00 -3.32", "Al 2.55 -3.07 -2.17", "Al -1.09 1.07 -3.68", "O -4.87 -0.56 -2.49", "O -5.82 -2.98 -2.49", "O 2.33 5.66 -2.51", "O -1.26 2.51 -2.48", "O 2.27 -1.43 -2.49", "O 1.25 -4.12 -2.48", "O 3.94 3.62 -2.49", "O 1.39 3.19 -2.54", "O 5.85 1.69 -2.49", "O 3.21 1.00 -2.52", "O 4.83 -1.04 -2.46", "O 4.11 -3.66 -2.48", "O -0.63 -0.49 -4.61", "O 1.83 -0.02 -4.59", "Al 4.32 2.10 -3.37", "Al -2.84 3.15 -2.69", "O -1.33 -4.52 -2.48"]}, "run_times": ["the ground state of a slab in VASP, in PBEsol and then r²SCAN and then HSE06, with its answer to a field (200 atoms): 5,541 s on 16 vCPUs (AMD EPYC).", "a core hole of a slab in VASP, in PBEsol and then r²SCAN and then HSE06, 11 runs (200 atoms): 1,170 to 2,037 s each on 16 vCPUs (AMD EPYC, Intel Xeon)."]}